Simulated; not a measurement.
{"formula": "FrVTe2", "space_group": "C2/c", "property": "band gap", "method": {"name": "HSE06, without phonons or spin–orbit coupling, but for the values that name the coupling", "program": "dft", "known_error": "In our tests on 44 magnetic insulators of 3d metals, HSE06 missed the measured gap, mostly an edge of absorption, by 0.7 eV on average, and was usually too wide."}, "notes": ["The least direct gap is taken within one spin.", "HSE06's band edges were sought on its k-mesh, at points where the ground state's bands lie at or near their edges, and where its own levels pointed to a narrower gap. So a place that symmetry doesn't fix is usually taken from those bands, and is only rough.", "HSE06 can open a false gap in a magnetic chalcogenide, pnictide or intermetallic compound of V, Cr, Fe, Co or Ni that is really a metal, or make a real gap far too wide: in one of our tests three times the measured one.", "That is with the moments along c, and is only an estimate, since a magnet's band edges may be other states in the two methods.", "Coordinates of k are in the reciprocal axes of the conventional cell.", "The remaining notes are on the crystal's structure and ground state.", "Nearly all the compounds of Fr from which the hull is built are copies of like elements' compounds, so a missing competing phase is likelier than usual.", "r²SCAN+rVV10 can choose the wrong magnetic order, or give one to a crystal that really has none."], "caution": "The crystal's structure or ground state is in some doubt; see the notes after the results.", "values": {"band_gap_eV": 0.63, "gap_type": "indirect", "valence_top_at": "near k = (0.33, 0, 0.33)", "conduction_bottom_at": "Γ", "least_direct_gap_eV": 0.8, "least_direct_gap_at": "zone-boundary point k = (0.5, 0.5, 0)", "band_gap_with_spin_orbit_eV": 0.62}, "structure": {"cell": {"a": 8.114, "b": 13.666, "c": 6.408, "beta": 113.88}, "sites": [["Fr", "4e", 0, 0.1413, 0.25], ["V", "4e", 0, 0.4955, 0.25], ["Te", "8f", 0.1905, 0.3887, 0.0937]], "relaxed_in": "r²SCAN+rVV10", "starting_structure": "a guess, made by putting other elements into another crystal's structure, with its cell estimated from like compounds, by learned potentials and a fit to DFT's volumes"}, "ground_state": {"method": "r²SCAN+rVV10", "program": "dft", "energy_above_hull_meV_per_atom": 47, "band_gap_eV": 0.07, "band_gap_with_spin_orbit_eV": 0.06, "magnetic_order": "ferromagnetic", "kind_of_order_is_decided_in_this_method": false}, "notes_on_the_results": {"notes": ["Both edges belong to the majority spin.", "The gap with spin–orbit coupling is HSE06's, less the 0.01 eV that the coupling takes from the gap in r²SCAN+rVV10 on this structure.", "The coupling changes the ground state's gap by at most a third, and on average narrows its direct gaps by under a third of the least one, so the bands are taken not to be inverted by it.", "The remaining notes are on the crystal's structure and ground state.", "The magnetic order is undecided, since the lowest states are too close to rank with confidence.", "The gap depends on the order: in r²SCAN+rVV10 and on the same k-points, another state, with opposed spins and no net moment, has a gap of 0.26 eV.", "Calculated moments can open a gap as narrow as this crystal's in one that is really a metal, as r²SCAN's do in TaSe₂, though a real gap may also be wider."]}, "run_times": {"this_property": ["HSE06 single point with band energies, 6 runs (8 atoms, 24 k-points, spin-polarised): from 38 s (bands at 7 k-points) to 51 s (bands at 15 k-points) on 32 vCPUs (Intel Xeon), summing to 4.5 min.", "PBEsol+U single point, 4 runs (8 atoms, 12 k-points, spin-polarised): 20 s to 2.5 min each on 4 vCPUs (Intel Xeon), summing to 4.0 min.", "PBEsol+U search for the lowest filling of the orbitals (8 atoms, 12 k-points, spin-polarised, light settings): 72 s on 4 vCPUs (Intel Xeon).", "Together these used 2.8 vCPU-hours."]}}